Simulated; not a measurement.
{"formula": "Bi2ScO4F", "space_group": "P4/mmm", "property": "Bader charges", "method": {"name": "r²SCAN, with Bader's analysis of the density", "program": "our DFT code", "known_error": "In our tests on over 100 crystals, our DFT code's and VASP's mean charges of an element differed by 0.01 e in the median, and by about 0.3 e at most, in perchlorates, where our DFT code's match a calculation with all the electrons."}, "notes": ["A Bader charge is not an oxidation state: in a salt it's usually smaller, and in an alloy it also counts how the atoms share the space.", "Our own script averages the atoms' charges, and gives any maximum of the density on a bond between two like atoms of a non-metal or metalloid to those atoms.", "The values leave out spin–orbit coupling.", "The remaining notes are on the crystal's structure and ground state.", "The gap in r²SCAN is typically 20 to 30% too narrow, by our tests.", "With spin–orbit coupling a gap in r²SCAN is usually too narrow, so it needn't be nearer the real one than the gap without."], "values": {"mean_charges_e": {"Bi": 1.92, "Sc": 2.17, "O": -1.29, "F": -0.85}, "mean_basin_volumes_Å3": {"Bi": 19.7, "Sc": 8.5, "O": 12.5, "F": 17.2}}, "structure": {"cell": {"a": 3.707, "c": 8.379}, "sites": [["Bi", "2g", 0, 0, 0.2918], ["Sc", "1c", 0.5, 0.5, 0], ["O", "4i", 0, 0.5, 0.1527], ["F", "1d", 0.5, 0.5, 0.5]], "relaxed_in": "r²SCAN", "starting_structure": "a calculated one from the Open Quantum Materials Database"}, "ground_state": {"method": "r²SCAN", "program": "our DFT code", "energy_above_hull_meV_per_atom": 64, "magnetic_order": "none"}, "run_times": {"this_property": ["Our DFT code, r²SCAN single point with Bader charges (8 atoms, 294 k-points): 8 s on 4 vCPUs (AMD EPYC)."]}}